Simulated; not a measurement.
{"formula": "GaPSe2S2", "space_group": "P1", "property": "electronic permittivity and Born charges", "method": {"name": "HSE06 perturbation theory, with the ions held, on the structure from r²SCAN+rVV10", "program": "dft", "known_error": "In our tests of HSE06 on 19 crystals without moments, the electronic permittivity was typically 2% from the measured one, and at worst 35% too low."}, "notes": ["The indices and the reflectance, at normal incidence, hold well below the gap and above the vibrations, and the polarisability is by Clausius and Mossotti's relation. A single permittivity is a mean over directions, and the single index and the reflectance follow from the mean electronic permittivity. The principal indices are listed lowest first, and the birefringence is their spread.", "Tensors have x along a and y in the plane of a and b, and a Born tensor is that of the atom at its site's listed position, with a row for each direction of the field. An element's sites are numbered in the structure's order.", "The structure's stability wasn't tested in HSE06.", "The remaining notes are on the crystal's structure and ground state.", "The gap in r²SCAN+rVV10 is typically 20 to 30% too narrow, by our tests."], "structure": {"cell": {"a": 5.628, "b": 5.631, "c": 5.941, "alpha": 117, "beta": 117.19, "gamma": 90.33}, "sites": [["Ga", "1a", 0, 0, 0], ["P", "1a", 0.2349, 0.7563, 0.4998], ["Se", "1a", 0.3641, 0.4119, 0.2489], ["Se", "1a", 0.5903, 0.123, 0.7521], ["S", "1a", 0.1395, 0.6455, 0.7394], ["S", "1a", 0.897, 0.8554, 0.2585]], "relaxed_in": "r²SCAN+rVV10", "starting_structure": "a calculated one from the Open Quantum Materials Database"}, "values": {"electronic_permittivity": 5.72, "refractive_index": 2.39, "principal_refractive_indices": [2.346, 2.379, 2.446], "birefringence": 0.1, "reflectance_below_the_gap": 0.168, "electronic_polarisability_Å3_per_formula_unit": 21.0, "electronic_permittivity_tensor": [[5.67, -0.03, -0.05], [-0.03, 5.61, 0.19], [-0.05, 0.19, 5.87]], "born_charges_e": [{"site": "Ga", "mean": 2.78, "tensor": [[2.74, -0.91, 0.07], [0.88, 2.75, -0.05], [0.04, 0.04, 2.85]]}, {"site": "P", "mean": 2.7, "tensor": [[2.64, 1.04, -0.02], [-1.03, 2.65, 0.02], [0.14, 0.03, 2.82]]}, {"site": "Se1", "mean": -1.1, "tensor": [[-0.61, 0, -0.2], [-0.03, -1.58, -0.47], [-0.28, -0.57, -1.1]]}, {"site": "Se2", "mean": -1.22, "tensor": [[-1.59, -0.05, -0.44], [0.03, -0.77, -0.15], [-0.49, -0.12, -1.29]]}, {"site": "S1", "mean": -1.56, "tensor": [[-1.98, -0.16, 0.8], [-0.06, -1.12, -0.06], [0.79, -0.09, -1.6]]}, {"site": "S2", "mean": -1.61, "tensor": [[-1.2, 0.08, -0.2], [0.2, -1.94, 0.71], [-0.2, 0.71, -1.68]]}]}, "ground_state": {"method": "r²SCAN+rVV10", "program": "dft", "energy_above_hull_meV_per_atom": 2, "magnetic_order": "none"}, "run_times": {"this_property": ["HSE06 single point (6 atoms, 36 k-points): 16 s on 16 vCPUs (Intel Xeon).", "HSE06 DFPT permittivity and Born charges with their ground state (6 atoms, 36 k-points, further k-points of its own for the field's response): 48 s on 16 vCPUs (AMD EPYC).", "Together these used 17 vCPU-minutes."]}}